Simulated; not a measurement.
{"formula": "Y3Co3Cu", "space_group": "Cmcm", "property": "orbital make-up of the electronic states", "method": {"name": "r²SCAN, with Löwdin's projections of the states", "program": "our DFT code", "known_error": "In our tests on 61 crystals, our DFT code and VASP agreed within 0.05 eV on a centre and 1 point on a share nine times in ten, but another choice of orbitals often changes a share by 10 to 60% of itself, and typically moves a centre by 0.1 eV, or by 0.3 for an early metal's d and 0.7 for a metal's p."}, "notes": ["Our DFT code projects the states on free atoms' orbitals, made orthogonal by Löwdin's method, and our own script averages over energy, so counts and shares are approximate.", "A shell's centre is the mean energy of the middle 80% of its filled states, over all its element's atoms, and its marks are the means around their 10% and 90% points. Its count includes its share of the bonds, so a formally empty shell has one too.", "Energies are from the Fermi level, and states are counted down to −12 eV, or −17 for Y 4d. A shell may have gaps between its marks, so its centre is a mean and needn't be a level. Weight in a distant band can pull a mark far out, and the centre too.", "Densities of states are of both spins, and are converged to about 5%, except beside narrow peaks and in dips. Those at the Fermi level are averaged over about 0.1 eV, so beside a steep edge they take in its tail.", "The rest of the states lies in shells that aren't named, such as most elements' outer s, or in no orbital, as between the atoms. Most metals' empty p shells aren't projected on, so their neighbours' counts and shares take in part of that weight.", "The d shell of Y is wide enough to take in part of the neighbours' states, so its weight in the filled states and at the Fermi level can be too high.", "The remaining notes are on the crystal's structure and ground state.", "r²SCAN puts the magnetic metals Cr, Fe and Co too low in energy beside many of their compounds, so one that has been made can seem unstable, most of all where that element is among its competing phases.", "r²SCAN can give a metal moments that are too large, or that the real one lacks, and can choose the wrong order."], "structure": {"cell": {"a": 4.336, "b": 9.942, "c": 12.159}, "sites": [["Y", "4c", 0, 0.0158, 0.25], ["Y", "8f", 0, 0.2737, 0.6045], ["Co", "4c", 0, 0.3224, 0.25], ["Co", "8f", 0, 0.4352, 0.0852], ["Cu", "4a", 0, 0, 0]], "relaxed_in": "r²SCAN", "starting_structure": "a calculated one from the Alexandria database"}, "values": {"filled_shells": {"Y 4d": {"electrons_per_atom": 2.2, "centre_eV": -2.04, "lower_mark_eV": -4.0, "upper_mark_eV": -0.5}, "Co 3d": {"electrons_per_atom": 7.9, "centre_eV": -2.11, "lower_mark_eV": -3.6, "upper_mark_eV": -0.8}, "Cu 3d": {"electrons_per_atom": 9.7, "centre_eV": -3.21, "lower_mark_eV": -3.8, "upper_mark_eV": -2.0}}, "states_at_the_fermi_level_per_eV_per_atom": 0.33, "mean_states_per_eV_per_atom_in_ranges_from_the_fermi_level": {"−1.5 to 0 eV": 1.0, "−0.3 to 0 eV": 0.44, "0 to 0.3 eV": 0.52, "0 to 1.5 eV": 1.03}, "shares_at_the_fermi_level_percent": {"Y 4d": 39, "Co 3d": 36, "Cu 3d": 2, "the rest": 23}, "states_at_the_fermi_level_per_eV_per_atom_of_its_element": {"Y 4d": 0.3, "Co 3d": 0.28, "Cu 3d": 0.056}}, "ground_state": {"method": "r²SCAN", "program": "our DFT code", "energy_above_hull_meV_per_atom": 43, "magnetic_order": "antiferromagnetic"}, "notes_on_the_results": {"notes": ["Within 1.5 eV of the Fermi level the density of states, per eV and atom and averaged over about 0.1 eV, is highest (1.49) at +0.90 eV. Within 1.5 eV of the Fermi level it is lowest (0.30) at −0.05 eV."]}, "run_times": {"this_property": ["Our DFT code, r²SCAN single point with density of states (28 atoms, 96 k-points, 630-point k-mesh for the density of states, spin-polarised): 10 min on 16 vCPUs (AMD EPYC)."]}}